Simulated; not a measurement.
{"formula": "K2Cu5Te5", "space_group": "Cmcm", "property": "electric field gradients and quadrupole couplings", "method": {"name": "r²SCAN+rVV10", "program": "dft", "known_error": "In our tests on 74 crystals, 83 quadrupole couplings of various elements lay typically 10% from the measured ones, and within 25% four times in five, though small ones can be far off."}, "notes": ["The gradients are for atoms at rest. Vzz is the tensor's principal value of largest size. A coupling is the size of eQVzz/h, for the isotope's tabulated quadrupole moment Q (Stone, IAEA, INDC(NDS)-0833, 2021). A site's number counts its element's sites in the structure's order.", "Spin–orbit coupling is left out, which can move the gradients at and beside Te. In our tests it moved some heavy elements' by next to nothing, and Bi's in Bi₂Se₃ by over half."], "caution": "Some of these results are doubtful; see the notes after them.", "values": {"sites": {"K": {"Vzz_1e21_V_per_m2": -0.54, "asymmetry": 0.51, "isotope": "39K", "quadrupole_coupling_size_MHz": 0.788, "highest_NQR_line_MHz": 0.411}, "Cu1": {"Vzz_1e21_V_per_m2": -3.54, "asymmetry": 0.53, "Vzz_axis": "along a", "isotope": "63Cu", "quadrupole_coupling_size_MHz": 18.8, "highest_NQR_line_MHz": 9.85}, "Cu2": {"Vzz_1e21_V_per_m2": 2.39, "asymmetry": 0.54, "Vzz_axis": "towards a neighbouring Te", "isotope": "63Cu", "quadrupole_coupling_size_MHz": 12.7, "highest_NQR_line_MHz": 6.67}, "Cu3": {"Vzz_1e21_V_per_m2": -0.59, "asymmetry": 0.51, "Vzz_axis": "along c", "isotope": "63Cu", "quadrupole_coupling_size_MHz": 3.16, "highest_NQR_line_MHz": 1.65}, "Te1": {"Vzz_1e21_V_per_m2": 5.66, "asymmetry": 0.38}, "Te2": {"Vzz_1e21_V_per_m2": 41.3, "asymmetry": 0.18}, "Te3": {"Vzz_1e21_V_per_m2": -3.99, "asymmetry": 0.63}}}, "structure": {"cell": {"a": 4.074, "b": 15.88, "c": 18.612}, "sites": [["K", "8f", 0, 0.0157, 0.1179], ["Cu", "4c", 0, 0.8223, 0.25], ["Cu", "8f", 0, 0.2253, 0.5439], ["Cu", "8f", 0, 0.2975, 0.1476], ["Te", "4c", 0, 0.4183, 0.25], ["Te", "8f", 0, 0.3069, 0.6666], ["Te", "8f", 0, 0.3715, 0.0218]], "relaxed_in": "r²SCAN+rVV10", "starting_structure": "a calculated one from the Materials Project"}, "ground_state": {"method": "r²SCAN+rVV10", "program": "dft", "energy_above_hull_meV_per_atom": 0, "magnetic_order": "none"}, "notes_on_the_results": {"notes": ["By Löwdin's projections, Cu1's d orbitals hold 9.78 electrons, and dxy + dx²−y² − (dxz + dyz)/2 − dz² is −0.05, with z along the axis of Vzz; Cu2's d orbitals hold 9.79 electrons, and dxy + dx²−y² − (dxz + dyz)/2 − dz² is +0.03, with z along the axis of Vzz; Cu3's d orbitals hold 9.81 electrons, and dxy + dx²−y² − (dxz + dyz)/2 − dz² is −0.01, with z along the axis of Vzz. These counts move charge from anions to cations, so they compare only between sites with like neighbours, and to about 0.03 electron. A positive imbalance makes Vzz more positive, but uneven p orbitals, which aren't counted, often outweigh it.", "At K, Te1, Te2 and Te3, a coarser mesh of k-points may change the gradient by up to a quarter, or by 0.04 × 10²¹ V/m² where it is small."]}, "run_times": {"this_property": ["r²SCAN+rVV10 single point with electric field gradients, 2 runs (24 atoms): 55 s (160 k-points) and 72 s (320 k-points) on 16 vCPUs.", "r²SCAN+rVV10 single point (24 atoms, 160 k-points): 55 s on 16 vCPUs (AMD EPYC).", "Together these used 49 vCPU-minutes."]}}